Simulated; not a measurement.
{"formula": "C7H7N3", "space_group": "Pca2_1", "property": "orbital make-up of the electronic states", "method": {"name": "r²SCAN+rVV10, with Löwdin's projections of the states", "program": "our DFT code", "known_error": "In our tests on 61 crystals, our DFT code and VASP agreed within 0.05 eV on a centre and 1 point on a share nine times in ten, but another choice of orbitals often changes a share by 10 to 60% of itself, and typically moves a centre by 0.1 eV, or by 0.3 for an early metal's d and 0.7 for a metal's p."}, "notes": ["Our DFT code projects the states on free atoms' orbitals, made orthogonal by Löwdin's method, and our own script averages over energy, so counts and shares are approximate.", "A shell's centre is the mean energy of the middle 80% of its filled states, over all its element's atoms, and its marks are the means around their 10% and 90% points. Its count includes its share of the bonds, so a formally empty shell has one too.", "Energies are from the valence-band top, and states are counted down to −12 eV. A shell may have gaps between its marks, so its centre is a mean and needn't be a level. Weight in a distant band can pull a mark far out, and the centre too.", "The shares of the highest filled and the lowest empty state are means over any states that are degenerate with them. Those within 0.3 eV can differ, since a flatter band nearby can outweigh that state.", "The rest of the states lies in shells that aren't named, such as most elements' outer s, or in no orbital, as between the atoms.", "The remaining notes are on the crystal's structure and ground state.", "In a crystal of molecules, the gap in r²SCAN+rVV10 was typically 35 to 45% narrower than by G₀W₀ in our tests."], "caution": "Some of these results are doubtful; see the notes after them.", "structure": {"cell": {"a": 17.129, "b": 4.69, "c": 7.909}, "sites": [["C", "4a", 0.068, 0.1181, 0], ["C", "4a", 0.0846, 0.339, 0.1178], ["C", "4a", 0.1295, -0.0052, 0.9088], ["C", "4a", 0.161, 0.4303, 0.1365], ["C", "4a", 0.2056, 0.0858, 0.9287], ["C", "4a", 0.2016, 0.4128, 0.5594], ["C", "4a", 0.2218, 0.3073, 0.0422], ["H", "4a", 0.0153, 0.148, 0.403], ["H", "4a", 0.0272, 0.5199, 0.6563], ["H", "4a", 0.0392, 0.6254, 0.2846], ["H", "4a", 0.0485, 0.9228, 0.5589], ["H", "4a", 0.1169, 0.8208, 0.8229], ["H", "4a", 0.1734, 0.6033, 0.2231], ["H", "4a", 0.2524, -0.0111, 0.8569], ["N", "4a", 0.0075, 0.9649, 0.4707], ["N", "4a", 0.0245, 0.4491, 0.217], ["N", "4a", 0.1388, 0.5035, 0.5711]], "relaxed_in": "r²SCAN+rVV10", "starting_structure": "a measured one from the Crystallography Open Database"}, "values": {"filled_shells": {"C 2p": {"electrons_per_atom": 2.7, "centre_eV": -5.73, "lower_mark_eV": -10.5, "upper_mark_eV": -1.7}, "H 1s": {"electrons_per_atom": 0.6, "centre_eV": -7.31, "lower_mark_eV": -10.7, "upper_mark_eV": -4.4}, "N 2p": {"electrons_per_atom": 3.9, "centre_eV": -5.42, "lower_mark_eV": -9.4, "upper_mark_eV": -1.5}}, "shares_within_0.3_eV_of_the_valence_band_top_percent": {"C 2p": 48, "N 2p": 48, "H 1s": 1, "the rest": 3}, "shares_within_0.3_eV_of_the_conduction_band_bottom_percent": {"C 2p": 69, "N 2p": 25, "H 1s": 1, "the rest": 5}, "shares_of_the_highest_filled_state_percent": {"N 2p": 49, "C 2p": 48, "H 1s": 1, "the rest": 2}, "shares_of_the_lowest_empty_state_percent": {"C 2p": 69, "N 2p": 26, "H 1s": 1, "the rest": 4}}, "ground_state": {"method": "r²SCAN+rVV10", "program": "our DFT code", "energy_above_hull_meV_per_atom": 174, "magnetic_order": "none"}, "notes_on_the_results": {"notes": ["What a shell has below the lowest energy that is counted, as in the 2s bands of N, O and F, is left out, so its count can be short. That limit may run through a band here, so the marks and centres of C 2p and H 1s may depend on it.", "The remaining notes are on the crystal's structure and ground state.", "Its volume ends 6% smaller and its cell's c ends 8% shorter than in the measured structure from which it began. The calculation leaves out thermal and zero-point expansion."]}, "run_times": {"this_property": ["Our DFT code, r²SCAN+rVV10 single point with density of states (68 atoms, 72 k-points, 336-point k-mesh for the density of states): 2.4 min on 16 vCPUs (AMD EPYC)."]}}